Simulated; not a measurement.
{"formula": "Mg4RhPtSn2", "space_group": "P-6m2", "property": "optical response and colour of a metal", "method": {"name": "r²SCAN", "program": "dft", "known_error": "In our tests on 21 metals, its reflectance near 633 nm missed the measured one by 4 percentage points in the median, but by 19 to 28 in copper, TiN and AuAl₂, and in an earlier test by 38 in VN."}, "notes": ["The spectrum is that of independent particles, without local fields or spin–orbit coupling. The free electrons' damping isn't calculated, but taken as 0.1 eV. The transitions between bands are smeared by 0.1 eV, and their lifetimes, which would smooth peaks and dips, are left out.", "A reflectance is a flat surface's at normal incidence, and the colour is that of its mirror reflection in daylight. They and ε are means over polarisations. The film is free-standing and has that mean ε, and the sunlight is AM1.5G. The sphere is far smaller than the wavelength, and a value for a range is a mean over photon energy.", "The lowest plasmon is taken as the first energy at which ε₁ rises through zero with an ε₂ under 2, or under 5 if that zero is sharp. The strongest peak of energy loss can lie far higher. Over 8 eV ε₁ often grazes zero, so the plasmon can be many eV wide, and another zero could have counted. Its energy hasn't been tested against measurement."], "structure": {"cell": {"a": 4.563, "c": 8.58}, "sites": [["Mg", "2g", 0, 0, 0.3222], ["Mg", "2h", "1/3", "2/3", 0.1698], ["Rh", "1a", 0, 0, 0], ["Pt", "1d", "1/3", "2/3", 0.5], ["Sn", "1e", "2/3", "1/3", 0], ["Sn", "1f", "2/3", "1/3", 0.5]], "relaxed_in": "r²SCAN", "starting_structure": "a calculated one from the Open Quantum Materials Database"}, "values": {"unscreened_plasma_energy_of_free_electrons_eV": 4.65, "least_unscreened_plasma_energy_over_polarisations_eV": 1.33, "polarisation_of_plasmon_and_onset": "across c", "lowest_plasmon_eV": 13.77, "interband_onset_eV": null, "reflectance_percent": {"450 nm": 46, "550 nm": 49, "633 nm": 52, "650 nm": 52}, "permittivity_at_633_nm": {"ε1": 1.1, "ε2": 19}, "interband_ε2": {"0.5 eV": 28, "0.75 eV": 23, "1 eV": 15, "1.25 eV": 13, "1.5 eV": 15, "2 eV": 18, "3 eV": 12, "5 eV": 7.4}, "colour_CIELAB": {"L*": 76, "a*": 1, "b*": 3, "C*": 4}, "sunlight_absorbed_by_an_opaque_piece_percent": 46, "daylight_through_a_10_nm_film_percent": 29, "width_of_hyperbolic_range_eV": 0.65, "absorption_of_a_small_sphere_in_water_um2_per_um3": {"400 to 700 nm": 16, "700 to 1350 nm": 5.8}, "mean_interband_ε2_from_800_to_2500_nm": 18}, "ground_state": {"method": "r²SCAN", "program": "dft", "energy_above_hull_meV_per_atom": 0, "magnetic_order": "none"}, "notes_on_the_results": {"notes": ["The free electrons' plasma energy is 4.65 eV (5.6 across c and 1.3 along c). The plasmon is given for light polarised across c, where the crystal conducts best. That polarisation's ε₁ first rises through zero at 1.68 eV, but with an ε₂ of 17 that is too damped to count as a plasmon. The lowest zero that is sharp, or has little loss, is the plasmon at 13.77 eV.", "Up to 8 eV, the mean ε₂ of the transitions between bands has local peaks of 29 at 0.6 eV, 19 at 1.9 eV and 15 at 3.6 eV. For light polarised across c, the ε₂ of the transitions between bands is already over 1 at 0.3 eV, the lowest energy that is looked at, so no onset is given. A clear window, in which it stays under 1 just above the plasmon, is looked for only where the plasmon lies under 5 eV.", "At 633 nm, by axis, ε is −1.3 + 19i across c and 5.9 + 18i along c. Depending on the polarisation, it reflects 54% across c and 48% along c, a contrast of 7 points by the unrounded values.", "The absorption of a small sphere of it in water has no strong, clear peak between 0.5 and 5 eV, but rises to 70 μm² per μm³ by 5 eV. The sphere's plasmon needs ε₁ near −3.5 and a small ε₂.", "From 0.35 eV to 1.00 eV the crystal is hyperbolic: ε₁ is negative for one polarisation and positive for another, and in both larger in size than ε₂. The loss matters least at 0.38 eV, where ε is −159 + 88i across c and 9.9 + 4.8i along c. Its lower end is set by the positive ε₁, and just beyond it ε is 6.3 + 6.4i along c. Its upper end is set by the negative ε₁, and just beyond it ε is −22 + 22i across c."]}, "run_times": {"this_property": ["r²SCAN single point with independent-particle optics (8 atoms, 500 k-points, 109 bands, k·p interpolation between the k-points): 57 s on 4 vCPUs (AMD EPYC)."]}}